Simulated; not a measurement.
{"formula": "RaPaO2N", "space_group": "P4/mmm", "property": "relaxed structure and formation energy", "method": {"name": "r²SCAN", "program": "dft", "known_error": "On compounds of Pa to Cm in our tests, with or without rVV10, it missed over 50 measured formation enthalpies by 0.07 to 0.08 eV per atom and 147 volumes by 2.2% on average."}, "notes": ["A learned potential took the relaxation's first steps, and DFT finished it. No distortion of lower symmetry was looked for, except any that an order of spins or orbitals brings, so the crystal may be unstable against one.", "The values with spin–orbit coupling rest on a further run, with no atom moved. All the others leave it out. With Pa to Cm we haven't tested the coupling's effect on the formation energy against measurement, and it can differ much between functionals and between programs.", "The hull is built from a list of measured and predicted phases of these elements, in the same method. Most of those were relaxed by a learned potential and then loosely by DFT, which in a few left the potential's cell as it was.", "In our tests the cohesive energies of Th to Cm missed by up to 1 eV per atom.", "The formation energy is relative to bcc Ra, tetragonal Pa, O₂ molecules and N₂ molecules.", "Our list of phases has no other structure of this formula, so none was compared.", "Nearly all the compounds of Ra from which the hull is built are copies of like elements' compounds, so a missing competing phase is likelier than usual.", "Few compounds of Pa have been made, so a missing competing phase is likelier than usual.", "Radium and protactinium have no stable isotopes, so this crystal is radioactive.", "Where empty 5f levels set the gap, that in r²SCAN can be far narrower than a hybrid functional's, and we haven't tested it against measurement.", "With spin–orbit coupling a gap in r²SCAN is usually too narrow, so it needn't be nearer the real one than the gap without."], "structure": {"cell": {"a": 4.505, "c": 4.365}, "sites": [["Ra", "1a", 0, 0, 0], ["Pa", "1d", 0.5, 0.5, 0.5], ["O", "2e", 0, 0.5, 0.5], ["N", "1c", 0.5, 0.5, 0]], "relaxed_in": "r²SCAN", "before_relaxation": {"source": "a guess, made by putting other elements into a known structure and scaling its cell", "space_group": "P4/mmm", "cell": {"a": 4.453, "c": 4.434}, "sites": [["Ra", "1a", 0, 0, 0], ["Pa", "1d", 0.5, 0.5, 0.5], ["O", "2e", 0, 0.5, 0.5], ["N", "1c", 0.5, 0.5, 0]]}}, "values": {"formation_energy_eV_per_atom": -2.912, "energy_above_hull_meV_per_atom": 0, "cohesive_energy_eV_per_atom": 6.57, "band_gap_eV": 2.08, "gap_is_direct": false, "least_direct_gap_eV": 2.31, "density_g_per_cm3": 9.43, "volume_Å3_per_atom": 17.72, "magnetic_order": "none", "formation_energy_with_spin_orbit_eV_per_atom": -2.926, "band_gap_with_spin_orbit_eV": 1.71, "least_direct_gap_with_spin_orbit_eV": 2.1, "dimensions_of_bonding": 3, "is_polar": false, "nearest_neighbours_Å": {"Pa–N": 2.18, "Pa–O": 2.25, "Ra–O": 3.14}, "neighbours": {"Ra": "8 O at 3.14 Å and 4 N at 3.19 Å [RaO₈N₄ cuboctahedron]", "Pa": "2 N at 2.18 Å and 4 O at 2.25 Å [PaN₂O₄ octahedron]", "O": "2 Pa at 2.25 Å (180° apart) and 4 Ra at 3.14 Å", "N": "2 Pa at 2.18 Å (180° apart) and 4 Ra at 3.19 Å"}, "shortest_distances_of_other_pairs_Å": {"Ra–Pa": 3.86}, "lowest_mixture_of_other_formulas": [{"formula": "Ra2Pa2O7", "space_group": "Imma", "share_of_atoms": 0.55, "formation_energy_eV_per_atom": -3.631, "structure_is_by_analogy": true}, {"formula": "RaPa2N4", "space_group": "Fd-3m", "share_of_atoms": 0.35, "formation_energy_eV_per_atom": -1.669, "structure_is_by_analogy": true}, {"formula": "RaO", "space_group": "Fm-3m", "share_of_atoms": 0.1, "formation_energy_eV_per_atom": -2.527, "structure_is_by_analogy": true}], "energy_above_that_mixture_meV_per_atom": -79}, "notes_on_the_results": {"notes": ["Through its 8 O and 4 N, Ra shares faces with 6 Ra and 8 Pa, and corners with 12 Ra. Through its 4 O and 2 N, Pa shares faces with 8 Ra, and corners with 6 Pa (Pa–N/O–Pa 180°).", "No moments survive from a start with parallel spins.", "The band gap is indirect, from Γ to A. The least direct gap lies at Γ."]}, "run_times": {"relaxation_and_ground_state": ["The learned potential PET-MAD, first guess at the structure, which DFT may not use (5 atoms): 15 s on 4 vCPUs (AMD EPYC).", "r²SCAN single point, 3 runs (5 atoms): from 6 s (72 k-points) to 21 s (96 k-points, spin-polarised) on 4 vCPUs (Intel Xeon), summing to 40 s.", "r²SCAN relaxation (5 atoms, 96 k-points, 5 steps): 18 s on 4 vCPUs (Intel Xeon).", "r²SCAN single point with band energies, 3 runs (5 atoms, 96 k-points): from 6 s (bands at 6 k-points) to 10 s (bands at 88 k-points) on 4 vCPUs (Intel Xeon), summing to 23 s.", "r²SCAN+SOC single point with band energies (5 atoms, 72 k-points, bands at 10 k-points): 35 s on 4 vCPUs (Intel Xeon).", "r²SCAN+SOC single point with band energies (5 atoms, 72 k-points, with a search for the band edges over many further k-points): 33 s on 16 vCPUs (Intel Xeon).", "Together these used 18 vCPU-minutes."]}}